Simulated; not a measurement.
{"formula": "KPrSiSe4", "space_group": "P2_1", "property": "dielectric response", "method": {"name": "r²SCAN perturbation theory for the field, and r²SCAN+rVV10 finite displacements for the vibrations, at 0 K", "program": "our DFT code", "known_error": "In our tests against measurements, in r²SCAN, electronic permittivities of main-group and closed-shell compounds were typically 4% too high (65 crystals), and static ones under 20 were 4% off (85, mostly measured at room temperature), but no tested crystal had 4f in the core without being an oxide."}, "notes": ["The indices and the reflectance, at normal incidence, hold well below the gap and above the vibrations, and the polarisability is by Clausius and Mossotti's relation. A single permittivity is a mean over directions, and the single index and the reflectance follow from the mean electronic permittivity. The principal indices are listed lowest first, and the birefringence is their spread.", "Tensors have x along a and y in the plane of a and b, and a Born tensor is that of the atom at its site's listed position, with a row for each direction of the field. An element's sites are numbered in the structure's order.", "The listed frequencies are harmonic, at Γ and transverse, with each degenerate set given once. Stability away from Γ wasn't calculated.", "The static permittivity is for a cell that keeps its shape, so it leaves out any part from a piezoelectric strain.", "The remaining notes are on the crystal's structure and ground state.", "Pr is calculated as trivalent, with its 4f electrons held in the core, so their moment and levels are left out. Its PAW file is pslibrary's, regenerated with an added f projector that was set by agreement with VASP.", "The gap in r²SCAN+rVV10 is usually too narrow, but the 4f levels that are left out, above all Pr's and Tb's, can really lie inside a wide gap, and make the real one narrower still."], "values": {"static_permittivity": 9.85, "electronic_permittivity": 5.09, "ionic_permittivity": 4.75, "refractive_index": 2.26, "principal_refractive_indices": [2.067, 2.32, 2.371], "birefringence": 0.303, "reflectance_below_the_gap": 0.149, "electronic_polarisability_Å3_per_formula_unit": 27.5, "static_permittivity_tensor": [[11.1, 0, -0.05], [0, 11.6, 0], [-0.05, 0, 6.81]], "electronic_permittivity_tensor": [[5.62, 0, -0.06], [0, 5.38, 0], [-0.06, 0, 4.28]], "born_charges_e": [{"site": "K", "mean": 1.38, "tensor": [[1.17, 0, -0.02], [0, 1.19, 0.01], [-0.1, -0.03, 1.77]]}, {"site": "Pr", "mean": 3.42, "tensor": [[4.44, -0.01, -0.13], [0.04, 3.62, -0.04], [0.13, 0.16, 2.21]]}, {"site": "Si", "mean": 2.15, "tensor": [[2.81, 0.09, -0.05], [0.05, 2.24, 0.38], [-0.43, 0.03, 1.39]]}, {"site": "Se1", "mean": -1.73, "tensor": [[-2.44, 0.07, 0.22], [0.09, -1.01, 0.03], [0.35, 0.09, -1.74]]}, {"site": "Se2", "mean": -1.8, "tensor": [[-2.23, 0.35, -0.2], [0.33, -1.78, -0.31], [-0.13, -0.15, -1.4]]}, {"site": "Se3", "mean": -1.68, "tensor": [[-1.85, 0.05, 0], [0.02, -2.05, 0.17], [0.07, 0.07, -1.13]]}, {"site": "Se4", "mean": -1.73, "tensor": [[-1.9, -0.04, 0.18], [-0.06, -2.21, 0.23], [0.11, 0.17, -1.1]]}], "infrared_active_frequencies_cm-1": [57, 58, 61, 65, 68, 73, 74, 77, 86, 86, 96, 96, 100, 108, 111, 116, 116, 123, 125, 126, 129, 129, 134, 138, 145, 152, 156, 166, 170, 177, 186, 232, 233, 406, 407, 425, 431, 454, 455], "permittivity_that_each_adds": [0.01, 0.51, 0.46, 0.05, 0.04, 0.13, 0.01, 0.14, 0.02, 0.0, 0.01, 0.0, 0.01, 0.0, 0.13, 0.61, 0.11, 0.2, 0.59, 0.01, 0.49, 0.14, 0.01, 0.26, 0.05, 0.05, 0.1, 0.01, 0.18, 0.0, 0.07, 0.0, 0.01, 0.12, 0.01, 0.01, 0.05, 0.0, 0.14], "other_optical_frequencies_cm-1": [], "highest_polar_longitudinal_frequency_cm-1": 474}, "structure": {"cell": {"a": 6.778, "b": 6.969, "c": 8.874, "beta": 107.9}, "sites": [["K", "2a", 0.2337, 0, 0.4348], ["Pr", "2a", 0.2706, 0.009, 0.9478], ["Si", "2a", 0.2851, 0.4796, 0.1865], ["Se", "2a", 0.0895, 0.478, 0.3492], ["Se", "2a", 0.093, 0.4382, 0.9287], ["Se", "2a", 0.4751, 0.7402, 0.7631], ["Se", "2a", 0.4856, 0.7476, 0.2229]], "relaxed_in": "r²SCAN+rVV10", "starting_structure": "a calculated one from the Materials Project"}, "ground_state": {"method": "r²SCAN+rVV10", "program": "our DFT code", "energy_above_hull_meV_per_atom": 0, "magnetic_order_without_4f_moments": "none"}, "notes_on_the_results": {"notes": ["Of the 4.75 that the ions add to the mean permittivity, 0.61 comes from the vibration at 116 cm⁻¹ (kinetic energy 49% Se and 37% Pr), 0.59 from that at 125 cm⁻¹ (51% Pr and 41% Se) and 0.51 from that at 58 cm⁻¹ (60% Se, 26% Pr and 12% K). The polar vibrations' mean frequency, weighted by what each adds and taken over inverse squares, is 94 cm⁻¹.", "The lowest optical vibration's kinetic energy is 87% Se, and the highest one's 85% Si and 15% Se."]}, "run_times": {"this_property": ["Our DFT code, r²SCAN+rVV10 finite-difference Γ-point phonons with their ground state (14 atoms, 40 k-points): 24 min on 16 vCPUs (AMD EPYC).", "Our DFT code, r²SCAN DFPT permittivity and Born charges with their ground state (14 atoms, 40 k-points, 192-point k-mesh for the field's response in a reduced basis): 6.3 min on 16 vCPUs (AMD EPYC).", "Together these used 8.2 vCPU-hours."]}}